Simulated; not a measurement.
{"material": "amorphous SiO₂/largely crystalline HfO₂ with an oxide layer of 50% Dy and 50% Pr", "family": "dipole layers between amorphous silica and largely crystalline hafnia", "design": {"dopant": "Pr", "codopant": "Dy", "share": 50}, "added_cations_1e14_per_cm2": {"Dy": 3.63, "Pr": 3.63}, "method": "Learned potentials made this structure. NEP89 quenched the two films, and PET-MAD relaxed them, and then, with every mass set to 25 u, melted the middle of the stack at 5000 K, held it at 3200 K for 4.5 ps, cooled it to 1400 K in 9 ps and then to 100 K, and relaxed it. r²SCAN in our DFT code at 500 eV (PAW, Γ point, dipole correction) then relaxed it for up to 12 steps, towards 0.12 eV/Å. Atoms tagged 0 stayed where the potentials put them, and those tagged 2 moved as one body. The undoped stacks' and crystalline oxides' values were calculated beforehand in our DFT code, with the same PAW files. A threshold shift is the vacuum step of a blank, which is the same stack with a layer of HfO₂, less this stack's. The learned potential is poor for open 4f shells, so it melted Y in place of Dy, and only the DFT relaxation tells the two apart. There Dy is trivalent, with its 4f electrons held in the core, so their levels are left out of the gap. The learned potential is poor for open 4f shells, so it melted La in place of Pr, and only the DFT relaxation tells the two apart. There Pr is trivalent, with its 4f electrons held in the core, so their levels are left out of the gap.", "check_against_measurements": "This method missed its check: for six elements, differences between mean shifts were 0.32 V off, where 0.25 was allowed and predicting no change gives 0.44. That supports a large change's direction, and not its size. The other quantities are unchecked. Measured with Dy alone, in other stacks: about −0.25 V from a 1 nm cap, of which an unknown share reached the interface (Van Elshocht et al., Journal of Vacuum Science and Technology B 27, 209, 2009). No measured shift was compared for Pr.", "limits": "There is no silicon channel, gate metal or fixed charge, and the layer was put at the interface by hand. The potentials have no explicit long-range electrostatics. PET-MAD's energies favour large dipoles more than r²SCAN's do, so it probably exaggerates differences between layers. The slab's free faces can set its gap. The melt's height is fixed by an assumed volume for each oxide, which the added thickness mostly repeats.", "note": "This is one small glass. Its step scatters from glass to glass by 0.6 to 1.2 V, depending on the layer, so only the mean of many is a prediction. A state's shares are as our DFT code divides it among the atoms, and another division would give other shares.", "caution": "Some of these results are doubtful; see the notes after them.", "zero_of_the_shifts": "The blank only adds HfO₂ to HfO₂, which should shift nothing, yet its vacuum step lies 0.26 ± 0.05 V from that of the stack with no layer, for an unknown cause. So the zero of these shifts is unsure by about that much, and those from the blank were mostly more negative than the measured ones.", "threshold_shift_of_all_cells_V": {"mean": -0.549, "standard_error": 0.068, "cells": 128, "mean_from_the_stack_with_no_layer": -0.284}, "r2SCAN": {"vacuum_step_hafnia_less_silica_eV": -1.844, "slab_gap_eV": 3.722, "highest_filled_state_shares": {"Si": 0.02, "O": 0.95, "Hf": 0.02, "Dy": 0.01, "Pr": 0.01}, "lowest_empty_state_shares": {"Si": 0.0, "O": 0.39, "Hf": 0.61, "Dy": 0.0, "Pr": 0.0}, "threshold_shift_V": 0.425, "largest_force_left_eV_per_angstrom": 0.08, "dopants": {"Dy": {"effective_coordination_number": 5.88, "oxygen_bond_angstrom": 2.273, "share_of_its_oxygens_on_Si": 0.45, "share_of_its_oxygens_on_Hf": 0.5}, "Pr": {"effective_coordination_number": 5.79, "oxygen_bond_angstrom": 2.442, "share_of_its_oxygens_on_Si": 0.55, "share_of_its_oxygens_on_Hf": 0.45}}, "Si_O_Si_bridges": 42, "oxygens_on_one_Si": 12, "O_O_bonds": 0}, "structure_from_the_learned_potentials": {"cell_angstrom": [10.5, 10.5, 29.0], "elements": "Si O O Si Si Si Si O O Si Si O Si O O O O O O Si O O Si O O O O Si O Si O Si O O O O O O Si O O O Si O Si O Si Si O Si O Si Si O O Si O O O O O O O Si O Si O O O O O O O O O Hf Hf Hf O O O Hf O Hf O Hf O Hf Hf Hf O O O Hf O O Hf Hf O O Hf Hf O O O Hf O O Hf O O Hf O O O O O Hf Hf O O Hf O O Hf O O Hf Hf O O O O O O O O O O O Hf O O O Dy O O O O O O O O O O Pr Pr O Dy Pr Pr Dy O Dy", "tags": "00011000001101010111011001100101111101110100111110001101111001001010101012121222221222212211211211212121112211121121212211221222211121121121112211111111111111111111", "positions_angstrom": [[0.76, 0.581, 5.747], [4.452, 4.374, 7.913], [8.65, 3.185, 6.636], [2.262, 4.019, 11.497], [9.747, 4.609, 10.467], [4.683, 7.5, 6.447], [5.706, 1.906, 5.84], [0.191, 9.733, 6.454], [2.17, 0.05, 5.095], [8.631, 1.666, 6.047], [6.091, 7.074, 10.395], [4.588, 6.614, 10.046], [9.533, 9.768, 7.596], [8.289, 7.718, 13.193], [4.379, 6.017, 5.834], [0.809, 4.406, 10.897], [1.183, 1.844, 6.672], [2.168, 10.476, 11.134], [8.795, 3.612, 11.354], [8.507, 3.626, 13.001], [5.341, 3.475, 5.575], [5.865, 10.114, 8.907], [7.0, 8.374, 14.133], [3.704, 10.429, 7.35], [3.813, 7.754, 7.802], [4.194, 0.864, 12.502], [9.323, 6.1, 11.087], [9.352, 4.511, 7.24], [2.787, 3.875, 5.936], [8.202, 6.343, 12.277], [4.206, 8.718, 5.456], [2.706, 4.836, 14.424], [10.349, 9.934, 8.979], [8.446, 5.195, 13.415], [7.127, 2.834, 13.36], [6.762, 6.178, 11.56], [7.197, 1.58, 5.297], [8.245, 9.344, 10.279], [3.174, 4.428, 8.915], [5.93, 8.594, 10.934], [8.646, 0.603, 7.29], [3.499, 4.166, 10.458], [1.56, 3.396, 6.884], [2.054, 3.38, 8.429], [3.325, 7.158, 9.188], [2.608, 4.923, 12.782], [1.861, 8.886, 11.264], [3.293, 1.145, 11.205], [2.42, 8.228, 9.916], [7.62, 7.162, 7.595], [9.89, 1.242, 5.054], [4.726, 0.668, 8.38], [6.687, 9.91, 10.31], [2.304, 2.402, 11.739], [8.622, 8.436, 7.592], [9.785, 9.871, 10.498], [7.056, 6.893, 9.092], [3.96, 1.293, 9.703], [7.312, 8.281, 15.746], [9.582, 4.357, 8.836], [0.354, 4.46, 6.605], [0.223, 8.758, 11.321], [4.675, 0.869, 5.12], [4.265, 4.461, 6.289], [9.832, 0.699, 11.354], [3.661, 10.243, 5.724], [2.433, 5.865, 8.824], [8.454, 5.859, 7.011], [5.618, 7.773, 13.669], [5.608, 1.663, 7.457], [4.136, 5.208, 15.189], [6.298, 7.531, 6.708], [10.13, 4.922, 20.322], [6.512, 1.508, 23.944], [7.277, 10.138, 18.424], [5.074, 1.507, 22.418], [2.925, 10.238, 16.5], [10.329, 5.002, 22.414], [6.186, 10.256, 22.131], [8.957, 5.001, 23.882], [3.66, 6.762, 21.939], [10.324, 1.506, 22.415], [7.437, 3.244, 18.169], [5.072, 8.508, 22.424], [3.658, 10.26, 21.936], [7.659, 10.255, 23.516], [8.918, 3.246, 21.931], [3.493, 6.708, 19.736], [7.662, 6.754, 23.516], [7.663, 3.251, 23.514], [9.891, 10.485, 18.192], [4.856, 3.213, 18.192], [3.701, 8.512, 23.896], [8.69, 3.264, 19.764], [6.569, 1.439, 16.386], [8.912, 6.756, 21.931], [3.577, 10.004, 19.809], [8.694, 10.469, 19.837], [1.26, 8.507, 23.943], [2.248, 8.283, 19.709], [2.409, 6.756, 23.52], [6.164, 1.59, 18.306], [6.195, 3.255, 22.123], [2.353, 5.037, 20.271], [2.462, 5.908, 17.946], [3.71, 3.362, 19.837], [0.946, 3.254, 22.123], [6.518, 5.003, 23.944], [0.72, 1.6, 18.214], [9.7, 8.589, 20.116], [2.472, 3.278, 14.739], [2.411, 3.254, 23.517], [7.467, 1.59, 20.037], [2.074, 8.356, 16.953], [0.938, 6.756, 22.13], [2.003, 0.029, 18.604], [0.936, 10.257, 22.13], [8.863, 6.639, 19.806], [2.407, 10.258, 23.52], [8.953, 8.506, 23.886], [6.977, 10.006, 13.944], [0.518, 8.595, 18.19], [3.702, 1.507, 23.892], [3.667, 3.253, 21.934], [3.361, 6.804, 16.349], [6.187, 6.757, 22.132], [1.266, 5.004, 23.943], [10.323, 8.507, 22.416], [5.078, 5.004, 22.419], [2.097, 9.797, 14.654], [1.282, 1.172, 16.385], [4.889, 5.048, 20.227], [8.909, 10.257, 21.929], [4.816, 8.447, 20.22], [4.749, 6.74, 17.96], [6.513, 8.506, 23.946], [4.56, 10.348, 18.047], [10.41, 6.63, 18.465], [1.26, 1.51, 23.945], [4.125, 0.728, 15.267], [0.991, 4.843, 18.798], [4.534, 1.453, 20.216], [3.706, 5.005, 23.888], [8.952, 1.501, 23.889], [4.204, 9.419, 13.658], [6.675, 0.702, 11.197], [7.674, 4.981, 20.092], [1.836, 6.115, 15.025], [9.816, 10.344, 14.173], [10.099, 1.529, 20.22], [9.643, 2.692, 13.662], [4.308, 8.567, 15.932], [10.122, 3.36, 18.202], [2.088, 2.969, 18.776], [7.429, 7.065, 18.544], [8.543, 10.378, 16.061], [5.181, 2.537, 14.775], [2.492, 8.283, 12.597], [8.172, 0.866, 12.699], [0.46, 8.22, 14.307], [1.128, 1.448, 13.909], [6.268, 5.085, 18.467], [10.056, 8.589, 16.448], [6.014, 8.53, 17.543]]}, "structure_after_r2SCAN": {"cell_angstrom": [10.5, 10.5, 29.0], "elements": "Si O O Si Si Si Si O O Si Si O Si O O O O O O Si O O Si O O O O Si O Si O Si O O O O O O Si O O O Si O Si O Si Si O Si O Si Si O O Si O O O O O O O Si O Si O O O O O O O O O Hf Hf Hf O O O Hf O Hf O Hf O Hf Hf Hf O O O Hf O O Hf Hf O O Hf Hf O O O Hf O O Hf O O Hf O O O O O Hf Hf O O Hf O O Hf O O Hf Hf O O O O O O O O O O O Hf O O O Dy O O O O O O O O O O Pr Pr O Dy Pr Pr Dy O Dy", "tags": "00011000001101010111011001100101111101110100111110001101111001001010101012121222221222212211211211212121112211121121212211221222211121121121112211111111111111111111", "positions_angstrom": [[0.76, 0.581, 5.747], [4.452, 4.374, 7.913], [8.65, 3.185, 6.636], [2.214, 3.852, 11.418], [9.702, 4.52, 10.461], [4.683, 7.5, 6.447], [5.706, 1.906, 5.84], [0.191, 9.733, 6.454], [2.17, 0.05, 5.095], [8.631, 1.666, 6.047], [6.066, 7.029, 10.364], [4.556, 6.587, 10.033], [9.533, 9.768, 7.596], [8.149, 7.577, 13.128], [4.379, 6.017, 5.834], [0.755, 4.267, 10.877], [1.183, 1.844, 6.672], [2.395, 10.23, 11.472], [8.71, 3.523, 11.3], [8.366, 3.49, 12.94], [5.341, 3.475, 5.575], [5.866, 10.066, 8.827], [6.778, 8.221, 13.943], [3.704, 10.429, 7.35], [3.813, 7.754, 7.802], [4.3, 0.96, 12.544], [9.302, 6.004, 11.112], [9.352, 4.511, 7.24], [2.787, 3.875, 5.936], [8.113, 6.195, 12.235], [4.206, 8.718, 5.456], [2.522, 4.538, 14.33], [10.344, 9.956, 8.984], [8.323, 5.054, 13.38], [6.979, 2.702, 13.24], [6.697, 6.053, 11.484], [7.197, 1.58, 5.297], [8.257, 9.385, 10.338], [3.175, 4.419, 8.911], [5.948, 8.563, 10.874], [8.646, 0.603, 7.29], [3.485, 4.062, 10.435], [1.56, 3.396, 6.884], [2.054, 3.38, 8.429], [3.308, 7.143, 9.168], [2.589, 4.708, 12.712], [1.846, 8.682, 11.299], [3.35, 1.059, 11.254], [2.407, 8.244, 9.87], [7.62, 7.162, 7.595], [9.89, 1.242, 5.054], [4.726, 0.668, 8.38], [6.673, 9.887, 10.234], [2.22, 2.225, 11.621], [8.622, 8.436, 7.592], [9.812, 9.864, 10.507], [7.059, 6.878, 9.083], [3.931, 1.17, 9.729], [6.995, 8.106, 15.565], [9.582, 4.357, 8.836], [0.354, 4.46, 6.605], [0.21, 8.702, 11.292], [4.675, 0.869, 5.12], [4.265, 4.461, 6.289], [9.93, 0.659, 11.423], [3.661, 10.243, 5.724], [2.414, 5.847, 8.84], [8.454, 5.859, 7.011], [5.412, 7.628, 13.436], [5.608, 1.663, 7.457], [3.919, 4.916, 15.141], [6.298, 7.531, 6.708], [9.761, 4.591, 20.11], [6.112, 1.174, 23.734], [6.96, 9.822, 18.206], [4.674, 1.173, 22.208], [2.607, 9.984, 16.312], [9.93, 4.668, 22.204], [5.786, 9.922, 21.922], [8.557, 4.667, 23.672], [3.26, 6.428, 21.729], [9.924, 1.172, 22.205], [7.094, 2.95, 17.957], [4.672, 8.174, 22.214], [3.258, 9.926, 21.726], [7.26, 9.921, 23.306], [8.519, 2.913, 21.721], [3.123, 6.389, 19.534], [7.262, 6.42, 23.307], [7.263, 2.918, 23.304], [9.578, 10.156, 17.987], [4.516, 2.871, 17.997], [3.301, 8.178, 23.686], [8.334, 2.949, 19.541], [6.331, 1.147, 16.178], [8.512, 6.423, 21.722], [3.24, 9.691, 19.601], [8.359, 10.149, 19.623], [0.86, 8.173, 23.733], [1.901, 7.979, 19.452], [2.01, 6.423, 23.311], [5.853, 1.274, 18.067], [5.795, 2.921, 21.913], [1.981, 4.716, 20.071], [2.094, 5.63, 17.76], [3.357, 3.026, 19.622], [0.546, 2.92, 21.913], [6.118, 4.669, 23.734], [0.387, 1.285, 17.99], [9.335, 8.26, 19.919], [2.309, 2.965, 14.561], [2.011, 2.92, 23.308], [7.118, 1.27, 19.809], [1.716, 8.088, 16.685], [0.539, 6.422, 21.92], [1.697, -0.233, 18.404], [0.537, 9.924, 21.92], [8.496, 6.315, 19.588], [2.007, 9.924, 23.31], [8.553, 8.172, 23.677], [6.797, 9.848, 13.753], [0.163, 8.246, 17.962], [3.302, 1.173, 23.683], [3.268, 2.919, 21.725], [3.046, 6.535, 16.188], [5.787, 6.423, 21.923], [0.866, 4.67, 23.734], [9.924, 8.173, 22.206], [4.678, 4.67, 22.21], [1.849, 9.592, 14.427], [0.964, 0.894, 16.172], [4.521, 4.721, 20.014], [8.509, 9.923, 21.72], [4.446, 8.117, 20.043], [4.394, 6.464, 17.795], [6.113, 8.172, 23.736], [4.25, 10.02, 17.861], [10.047, 6.301, 18.267], [0.86, 1.176, 23.735], [3.87, 0.428, 15.163], [0.641, 4.519, 18.595], [4.159, 1.128, 20.037], [3.306, 4.671, 23.678], [8.552, 1.167, 23.679], [3.973, 9.251, 13.535], [6.615, 0.722, 11.05], [7.303, 4.662, 19.879], [1.572, 5.775, 14.877], [9.583, 10.123, 14.035], [9.738, 1.204, 20.019], [9.477, 2.539, 13.605], [3.996, 8.272, 15.71], [9.776, 3.03, 17.991], [1.738, 2.66, 18.57], [7.074, 6.749, 18.329], [8.244, 10.097, 15.895], [4.939, 2.262, 14.516], [2.358, 7.875, 12.56], [8.058, 0.75, 12.614], [0.234, 7.998, 14.175], [0.89, 1.19, 13.676], [5.899, 4.771, 18.26], [9.703, 8.228, 16.256], [5.685, 8.233, 17.339]]}, "notes_on_the_results": {"known_limit": "Where our DFT code holds a lanthanide's 4f shell in the core, it uses pslibrary's PAW files with an added f projector. That projector was set by agreement with VASP, so a repeat in VASP isn't wholly independent. "}, "run_times": ["melt and quench of 2 cells with the learned potential PET-MAD, 64 runs (164 atoms): 3,172 to 6,674 s each on 4 vCPUs (AMD EPYC, Intel Xeon).", "r²SCAN relaxation in our DFT code, 128 runs (164 atoms): 151 to 1,107 s each on 16 vCPUs (AMD EPYC, Intel Xeon).", "HSE06 single point in our DFT code, 4 runs (164 atoms): 592 to 872 s each on 16 vCPUs (AMD EPYC, Intel Xeon)."]}